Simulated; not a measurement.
{"formula": "Sc5Si2Sb2", "space_group": "Cmce", "property": "optical response and colour of a metal", "method": {"name": "r²SCAN", "program": "dft", "known_error": "In our tests on 21 metals, its reflectance near 633 nm missed the measured one by 4 percentage points in the median, but by 19 to 28 in copper, TiN and AuAl₂, and in an earlier test by 38 in VN."}, "notes": ["The spectrum is that of independent particles, without local fields or spin–orbit coupling. The free electrons' damping isn't calculated, but taken as 0.1 eV. The transitions between bands are smeared by 0.1 eV, and their lifetimes, which would smooth peaks and dips, are left out.", "A reflectance is a flat surface's at normal incidence, and the colour is that of its mirror reflection in daylight. They and ε are means over polarisations. The film is free-standing and has that mean ε, and the sunlight is AM1.5G. The sphere is far smaller than the wavelength, and a value for a range is a mean over photon energy.", "The lowest plasmon is taken as the first energy at which ε₁ rises through zero with an ε₂ under 2, or under 5 if that zero is sharp. The strongest peak of energy loss can lie far higher. Over 8 eV ε₁ often grazes zero, so the plasmon can be many eV wide, and another zero could have counted. Its energy hasn't been tested against measurement."], "values": {"unscreened_plasma_energy_of_free_electrons_eV": 1.92, "least_unscreened_plasma_energy_over_polarisations_eV": 1.29, "polarisation_of_plasmon_and_onset": "along b", "lowest_plasmon_eV": 15.77, "interband_onset_eV": null, "reflectance_percent": {"450 nm": 42, "550 nm": 43, "633 nm": 47, "650 nm": 48}, "permittivity_at_633_nm": {"ε1": 3.5, "ε2": 16}, "interband_ε2": {"0.5 eV": 24, "0.75 eV": 21, "1 eV": 20, "1.25 eV": 17, "1.5 eV": 22, "2 eV": 15, "3 eV": 11, "5 eV": 10}, "colour_CIELAB": {"L*": 72, "a*": 2, "b*": 3, "C*": 3}, "sunlight_absorbed_by_an_opaque_piece_percent": 53, "daylight_through_a_10_nm_film_percent": 31, "width_of_hyperbolic_range_eV": 0.0, "absorption_of_a_small_sphere_in_water_um2_per_um3": {"400 to 700 nm": 15, "700 to 1350 nm": 5.0}, "mean_interband_ε2_from_800_to_2500_nm": 20}, "structure": {"cell": {"a": 14.245, "b": 7.365, "c": 7.379}, "sites": [["Sc", "4a", 0, 0, 0], ["Sc", "16g", 0.1237, 0.1656, 0.3337], ["Si", "8f", 0, 0.1303, 0.6289], ["Sb", "8d", 0.2061, 0, 0]], "relaxed_in": "r²SCAN", "starting_structure": "a calculated one from the Alexandria database"}, "ground_state": {"method": "r²SCAN", "program": "dft", "energy_above_hull_meV_per_atom": 0, "magnetic_order": "none"}, "notes_on_the_results": {"notes": ["The free electrons' plasma energy is 1.92 eV (1.3 along a, 2.2 along b and 2.1 along c). The plasmon is given for light polarised along b, where the crystal conducts best. That polarisation's ε₁ first rises through zero at 0.57 eV, but with an ε₂ of 18 that is too damped to count as a plasmon. The lowest zero that is sharp, or has little loss, is the plasmon at 15.77 eV.", "For light polarised along b, the ε₂ of the transitions between bands is already over 1 at 0.3 eV, the lowest energy that is looked at, so no onset is given. A clear window, in which it stays under 1 just above the plasmon, is looked for only where the plasmon lies under 5 eV.", "At 633 nm, depending on the polarisation, it reflects 49% along a, 45% along b and 46% along c, a contrast of 3 points by the unrounded values.", "The absorption of a small sphere of it in water has no strong, clear peak between 0.5 and 5 eV, but rises to 44 μm² per μm³ by 5 eV. The sphere's plasmon needs ε₁ near −3.5 and a small ε₂.", "From 0.3 eV, the lowest energy that is looked at, to 0.57 eV, ε₁ is negative for one polarisation and positive for another, and that is the widest of several such stretches. But to count as hyperbolic it has to be larger in size than ε₂ in both, and no such range is 0.05 eV wide. Within that stretch it comes nearest at 0.52 eV, where ε is 2.2 + 28i along a, −7.0 + 21i along b and 7.9 + 27i along c."]}, "run_times": {"this_property": ["r²SCAN single point with independent-particle optics (18 atoms, 144 k-points, 36-point k-mesh for the optics, 254 bands, k·p interpolation between the k-points): 43 s on 16 vCPUs (AMD EPYC)."]}}